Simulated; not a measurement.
{"reaction": "MoH5 → MoH4 + H", "what": "Loss of H from molybdenum pentahydride as a radical, in the gas", "about": "Each species is calculated as one uncharged molecule in vacuum, in its lowest form found, whatever its form in a real solid, liquid or vapour. Molecules are chosen to fill series, and some have never been made.", "series": ["Loss of H from MH5 as a radical, in the gas", "Loss of X from MoX5 as a radical, in the gas", "Loss of H from MoHₙ as a radical, in the gas"], "method": {"program": "The DFT code, in Gaussian basis sets, with all electrons and scalar relativity (X2C).", "structures": "Shapes, conformers and spins were searched with the learned potential OrbMol-v2. The lowest few of each spin were then relaxed in PBE0-D3(BJ), which also gave the harmonic vibrations. That used x2c-TZVPPall on C and H, and the energies' basis on other atoms.", "energies": "Single points on those structures, each with a search for lower electronic states, in x2c-TZVPPall (quadruple zeta from K on) with added diffuse functions, and with no counterpoise correction. Open shells are unrestricted, and so is a singlet where that lowers it. Each species has the spin that is lowest in ωB97M-V, which is the main method. ωB97M(2) is a double hybrid. Its second-order term can fail badly for a partly filled d shell, above all in the first row.", "CCSD(T)": "On restricted Hartree–Fock orbitals, in x2c-TZVPPall, plus MP2's change on going to x2c-QZVPPall with added diffuse functions. Hf to Hg instead have cc-pwCVTZ-PP and cc-pwCVQZ-PP, with core potentials. The valence is correlated, with any shells just under it, and the rest is frozen. It isn't extrapolated to a complete basis.", "thermal_terms": "An ideal gas at 1 bar, of rigid rotors with PBE0-D3(BJ)'s unscaled harmonic vibrations. The entropy of modes under about 100 cm⁻¹ is damped by Grimme's formula. Only one conformer counts, so entropies and free energies of floppy molecules are rough. All the methods share these terms, and the spin–orbit shift.", "charges_and_bond_orders": "Intrinsic charges and spin populations come from the DFT code's own form of intrinsic atomic orbitals, and bond orders are Wiberg–Mayer indices in similar orbitals.", "spin_orbit_coupling": "Its shift is that of self-consistent two-component PBE0, in a triple-zeta basis with spin–orbit core potentials on heavy atoms. A light degenerate radical has its first-order lowering instead, and a free F, Cl or Br atom has its hydride's shift plus that lowering (an atom's from the DFT code's built-in PBE atom)."}, "check_against_measurements": "This reaction counts as unchecked, as the check had too few cases like it. On 30 measured transition metals' bond enthalpies (nearly all to F, Cl or methyl, and none of them to Zr or Hf), ωB97M-V is off by a mean of 18 kJ/mol (4.8%), and passes the marks that were set beforehand.", "check_of_the_search": "Of 139 random reactions that were searched again, with 2.5 times the effort and other random starts, 0 of 263 species and 2 of 32 saddles came out over 4 kJ/mol lower. The largest fall in a barrier was 41 kJ/mol (13%). The reaction enthalpies moved by a mean of 0.1 kJ/mol (0.04%). That leaves out 1 whose repeat hadn't ended.", "products_less_reactants": {"enthalpy_at_298_K_kJ_per_mol": {"ωB97M-V": 207.0, "PBE0-D3(BJ)": 202.9, "r²SCAN-D4": 208.7, "ωB97M(2)": 215.3, "CCSD(T)": 217.5}, "agreement": "The 5 values agree on its sign. They span 15 kJ/mol, or 7% of ωB97M-V's.", "its_parts_kJ_per_mol": {"ωB97M-V electronic energy": 226.6, "spin–orbit shift": 0.0, "PBE0-D3(BJ) zero-point energy": -25.6, "heating to 298 K": 6.0}, "PBE0-D3(BJ)_entropy_at_298_K_J_per_mol_K": 94, "ωB97M-V_Gibbs_energy_at_1_bar_kJ_per_mol": {"298 K": 179, "500 K": 159, "700 K": 138}, "D3(BJ)_dispersion's_part_of_PBE0's_value_kJ_per_mol": 1.7}, "the_broken_bond_in_PBE0-D3(BJ)": {"ligand": "H", "distances_Å": {"Mo–H": 1.702}, "bond_order": 0.95, "relaxed_force_constant_N_per_m": 209, "ligand's_intrinsic_charge_e": -0.22, "ligand's_Bader_charge_e": -0.38, "electronic_energy_to_part_the_unrelaxed_fragments_kJ_per_mol": 261, "their_relaxation_afterwards_kJ_per_mol": {"the rest": -39, "the ligand": 0}}, "ceilings_on_the_rate": {"method": "A rough ceiling, as no path was searched: the equilibrium constant, times the rate at which the two products would rejoin if every collision of hard spheres 5 Å across did so, and at most kT/h. A barrier to rejoining, a change of spin or the need to line up makes the real rate lower, perhaps by powers of ten. It's the forward rate alone, in the high-pressure limit, so a small molecule at a reactor's pressure can be far slower, and a surface far faster. The rates aren't checked against measurements, and an error of 10 kJ/mol changes one 8-fold at 300 °C. The methods share their entropies, whose error can be tenfold too, and isn't in the spread.", "200 °C": {"log10_of_the_rate_per_s": {"ωB97M-V": -7.3, "PBE0-D3(BJ)": -6.8, "r²SCAN-D4": -7.5, "ωB97M(2)": -8.2, "CCSD(T)": -8.4}, "spread_across_methods_in_powers_of_ten": 1.6, "in_ωB97M-V": {"set_by": "the products' parting", "ΔH_kJ_per_mol": 210, "log10_of_the_prefactor_of_exp(−ΔH/RT)_per_s": 15.9}}, "300 °C": {"log10_of_the_rate_per_s": {"ωB97M-V": -3.3, "PBE0-D3(BJ)": -2.9, "r²SCAN-D4": -3.4, "ωB97M(2)": -4.0, "CCSD(T)": -4.2}, "spread_across_methods_in_powers_of_ten": 1.3, "in_ωB97M-V": {"set_by": "the products' parting", "ΔH_kJ_per_mol": 211, "log10_of_the_prefactor_of_exp(−ΔH/RT)_per_s": 15.9}}, "400 °C": {"log10_of_the_rate_per_s": {"ωB97M-V": -0.5, "PBE0-D3(BJ)": -0.1, "r²SCAN-D4": -0.6, "ωB97M(2)": -1.1, "CCSD(T)": -1.3}, "spread_across_methods_in_powers_of_ten": 1.1, "in_ωB97M-V": {"set_by": "the products' parting", "ΔH_kJ_per_mol": 212, "log10_of_the_prefactor_of_exp(−ΔH/RT)_per_s": 16.0}}}, "species": [{"species": "MoH5", "name": "molybdenum pentahydride", "formula": "H5Mo", "spin": "doublet", "⟨S²⟩_in_ωB97M-V": 0.757, "starts_relaxed": {"by the learned potential": 16, "by DFT, until clearly higher": 6}, "in_PBE0-D3(BJ)": {"bonds_to_the_centre": [{"ligand": "H", "count": 2, "distances_Å": {"Mo–H": 1.643}, "bond_order": 0.85, "relaxed_force_constant_N_per_m": 240, "ligand's_intrinsic_charge_e": -0.06}, {"ligand": "H", "count": 2, "distances_Å": {"Mo–H": 1.674}, "bond_order": 0.93, "relaxed_force_constant_N_per_m": 219, "ligand's_intrinsic_charge_e": -0.16}, {"ligand": "H", "count": 1, "distances_Å": {"Mo–H": 1.702}, "bond_order": 0.95, "relaxed_force_constant_N_per_m": 209, "ligand's_intrinsic_charge_e": -0.22}], "angles_degrees": {"H–Mo–H": [57, 69, 113, 116, 117]}, "centre's_charge_e": {"intrinsic": 0.65, "Bader": 1.4}, "centre's_intrinsic_spin_population": 1.19, "dipole_moment_D": 1.23, "highest_filled_level_eV": -6.95, "orbital_gap_eV": 4.45, "zero_point_energy_kJ_per_mol": 89.8, "entropy_at_298_K_J_per_mol_K": 259, "strongest_harmonic_infrared_bands_[cm⁻¹,km/mol]": [[497, 116], [1890, 278], [1935, 171], [1946, 100], [2036, 159]], "atoms_Å": "Mo 0.000 0.000 0.000; H -1.042 0.131 -1.264; H -1.489 -0.671 0.370; H 0.384 1.422 0.796; H 1.278 -1.084 -0.295; H -0.014 1.280 -1.030"}}, {"species": "MoH4", "name": "molybdenum tetrahydride", "formula": "H4Mo", "spin": "triplet", "⟨S²⟩_in_ωB97M-V": 2.023, "spins_tried": ["singlet", "triplet"], "electronic_energies_of_other_low_spins_over_this_one_kJ_per_mol": {"broken-symmetry singlet (a mixture of spins, with ⟨S²⟩ = 1.00 in ωB97M-V)": {"ωB97M-V": 41.2, "PBE0-D3(BJ)": 46.7, "r²SCAN-D4": 52.1, "ωB97M(2)": 41.2}}, "starts_relaxed": {"by the learned potential": 22, "by DFT, until clearly higher": 11}, "in_PBE0-D3(BJ)": {"bonds_to_the_centre": [{"ligand": "H", "count": 4, "distances_Å": {"Mo–H": 1.687}, "bond_order": 0.95, "relaxed_force_constant_N_per_m": 214, "ligand's_intrinsic_charge_e": -0.2}], "angles_degrees": {"H–Mo–H": [109, 110]}, "centre's_charge_e": {"intrinsic": 0.79, "Bader": 1.44}, "centre's_intrinsic_spin_population": 2.31, "dipole_moment_D": 0.01, "highest_filled_level_eV": -7.32, "orbital_gap_eV": 5.09, "zero_point_energy_kJ_per_mol": 64.2, "entropy_at_298_K_J_per_mol_K": 238, "strongest_harmonic_infrared_bands_[cm⁻¹,km/mol]": [[550, 460], [1899, 793]], "atoms_Å": "Mo 0.000 0.000 0.000; H -0.101 1.378 -0.968; H -0.894 0.234 1.411; H 1.613 -0.294 0.397; H -0.621 -1.322 -0.844"}}, {"species": "H", "name": "hydrogen atom", "formula": "H", "smiles": "[H]", "spin": "doublet", "⟨S²⟩_in_ωB97M-V": 0.75}], "run_times": ["search over shapes, conformers and spins, with the learned potential OrbMol-v2, 2 runs (5 to 6 atoms): 17 to 19 s each on 4 vCPUs (AMD EPYC).", "PBE0-D3(BJ) relaxations and vibrations, in the DFT code, 3 runs (1 to 6 atoms): 4 to 354 s each on 4 vCPUs (AMD EPYC, Intel Xeon).", "single points in four functionals, with PBE0's charges and bond orders, in the DFT code, 4 runs (1 to 6 atoms): 7 to 59 s each on 4 vCPUs (AMD EPYC, Intel Xeon).", "PBE0 single points without and with spin–orbit coupling, in the DFT code, 3 runs (1 to 6 atoms): 3 to 24 s each on 4 vCPUs (AMD EPYC).", "CCSD(T) in a triple-zeta basis, and MP2 in a quadruple-zeta one, in the DFT code, 3 runs (1 to 6 atoms): 2 to 43 s each on 4 vCPUs (AMD EPYC).", "PBE0-D3(BJ) single points of the two unrelaxed fragments, in the DFT code (5 atoms): 5 s on 4 vCPUs (AMD EPYC)."]}